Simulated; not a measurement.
{"formula": "CaAg6F12", "space_group": "P-1", "property": "relaxed structure and formation energy", "method": {"name": "r²SCAN", "program": "dft", "known_error": "On oxides and halides in our tests, it missed measured formation enthalpies by 0.07 eV per atom and volumes by 1% on average. Its competing phases and elements may have used any of our builds. Put on one zero, their energies agreed within 0.13 meV per atom in nine of ten, but about one magnetic run in fifty ended in another state."}, "notes": ["A learned potential took the relaxation's first steps, and DFT finished it. No distortion of lower symmetry was looked for, except any that an order of spins or orbitals brings, so the crystal may be unstable against one.", "The hull is built from a list of measured and predicted phases of these elements, in the same method. Most of those were relaxed by a learned potential and then loosely by DFT, which in a few left the potential's cell as it was.", "In our tests the cohesive energies of 22 transition metals missed by 0.4 eV per atom on average, and a compound carries its elements' errors in proportion.", "A label such as Ag1 counts that element's sites, in the structure's order.", "The formation energy is relative to fcc Ag, fcc Ca and F₂ molecules.", "r²SCAN can choose the wrong magnetic order, or give one to a crystal that really has none."], "caution": "Some of these results are doubtful; see the notes after them.", "structure": {"cell": {"a": 6.441, "b": 6.745, "c": 7.038, "alpha": 99.91, "beta": 98.64, "gamma": 103.53}, "sites": [["Ag", "2i", 0.1026, 0.272, 0.5969], ["Ag", "2i", 0.3241, 0.6064, 0.1226], ["Ag", "2i", 0.4113, 0.8493, 0.6862], ["Ca", "1a", 0, 0, 0], ["F", "2i", 0.0102, 0.1819, 0.2935], ["F", "2i", 0.1117, 0.3028, 0.9003], ["F", "2i", 0.1949, 0.6419, 0.4259], ["F", "2i", 0.3273, 0.9471, 0.0954], ["F", "2i", 0.3619, 0.1269, 0.6007], ["F", "2i", 0.4441, 0.5893, 0.7947]], "relaxed_in": "r²SCAN", "before_relaxation": {"source": "a calculated one from the Alexandria database", "space_group": "R-3", "cell": {"a": 10.62, "c": 9.308}, "sites": [["Ag", "18f", 0.0473, 0.2567, 0.65], ["Ca", "3a", 0, 0, 0], ["F", "18f", 0.0115, 0.2317, 0.4056], ["F", "18f", 0.0341, 0.1957, 0.8738]]}}, "values": {"formation_energy_eV_per_atom": -1.718, "energy_above_hull_meV_per_atom": 42, "cohesive_energy_eV_per_atom": 3.29, "band_gap_eV": 0.51, "gap_is_direct": false, "least_direct_gap_eV": 0.53, "density_g_per_cm3": 5.3, "volume_Å3_per_atom": 15.1, "magnetic_order": "antiferromagnetic", "kind_of_order_is_decided_in_this_method": true, "net_moment_μB_per_formula_unit": 0.0, "dimensions_of_bonding": 3, "is_polar": false, "nearest_neighbours_Å": {"Ag–F": 2.07, "Ca–F": 2.2}, "neighbours": {"Ag1": "5 F (4 at 2.07 to 2.12 and 1 at 2.68 Å) [1 more F at 2.93 Å]", "Ag2": "6 F at 2.29 to 2.65 Å [1 more F at 3.00 Å]", "Ag3": "6 F (4 at 2.07 to 2.17 and 2 at 2.67 to 2.70 Å) [1 more F at 3.00 Å]", "Ca": "6 F (2 at 2.20, 2 at 2.24 and 2 at 2.27 Å) [CaF₆ octahedron, angles 81 to 99°]", "F1": "2 Ag at 2.07 and 2.70 Å and 1 Ca at 2.20 Å", "F2 and F4": "2 Ag at 2.10 to 2.34 Å and 1 Ca at 2.24 to 2.27 Å", "F3": "3 Ag (1 at 2.12, 1 at 2.17 and 1 at 2.40 Å)", "F5": "4 Ag (2 at 2.12 to 2.14 and 2 at 2.65 to 2.67 Å, the nearest two 134° apart)", "F6": "4 Ag at 2.07 to 2.68 Å"}, "shortest_distances_of_other_pairs_Å": {"Ag–Ag": 3.43, "Ag–Ca": 3.69}, "lowest_mixture_of_other_formulas": [{"formula": "Ag3F4", "space_group": "I-42d", "share_of_atoms": 0.368, "formation_energy_eV_per_atom": -1.241, "structure_is_by_analogy": true}, {"formula": "AgF2", "space_group": "Pbca", "share_of_atoms": 0.316, "formation_energy_eV_per_atom": -1.328, "structure_is_from": "the Materials Project"}, {"formula": "CaAgF4", "space_group": "I4/mcm", "share_of_atoms": 0.316, "formation_energy_eV_per_atom": -2.798, "structure_is_by_analogy": true}], "energy_above_that_mixture_meV_per_atom": 42}, "notes_on_the_results": {"notes": ["The crystal's relaxation moved far from the starting structure.", "The crystal's relaxation began in space group R-3 with 19 atoms in the primitive cell, and didn't keep that symmetry.", "Another structure of this formula, one from Alexandria in space group R-3, lies 7 meV per atom above the crystal.", "The band gap is indirect, from a point near k = (0.06, −0.51, 0.28) to the zone-boundary point k = (0.5, 0, 0). The least direct gap lies at the zone-boundary point k = (0, 0.5, 0). Here k is in the reciprocal axes of the conventional cell.", "Without a U, the gap in r²SCAN of a compound with moments on an open d shell can be several times too narrow."]}, "run_times": {"relaxation_and_ground_state": ["The learned potential PET-MAD, first guess at the structure, which DFT may not use (19 atoms): 13 s on 4 vCPUs (AMD EPYC).", "r²SCAN single point, 31 runs: from 11 s (19 atoms, 100 k-points, spin-polarised, light settings) to 5.8 min (19 atoms, 144 k-points, spin-polarised) on 4 vCPUs, summing to 60 min.", "r²SCAN single point, 27 runs (spin-polarised): from 10 s (19 atoms, 112 k-points, light settings) to 1.7 min (19 atoms, 324 k-points) on 16 vCPUs, summing to 13 min.", "r²SCAN single point, 2 runs (spin-polarised): 3 s (19 atoms, 325 k-points) and 3 s (38 atoms, 50 k-points, light settings) on one H100 GPU.", "r²SCAN relaxation, 13 runs (spin-polarised): from 33 s (19 atoms, 162 k-points, 8 steps) to 9.0 min (38 atoms, 36 k-points, 12 steps) on 16 vCPUs, summing to 31 min.", "r²SCAN single point with band energies (19 atoms, 144 k-points, bands at 244 k-points, spin-polarised): 1.7 min on 16 vCPUs (Intel Xeon).", "r²SCAN single point with band energies, 2 runs (19 atoms, 144 k-points, spin-polarised): 3.8 min (bands at 15 k-points) and 6.8 min (bands at 68 k-points) on 4 vCPUs (Intel Xeon).", "Together these used 17 vCPU-hours and 7 s of an H100."]}}